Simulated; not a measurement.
{"formula": "LuVO4", "space_group": "I4_1/a", "property": "phonon spectrum", "method": {"name": "harmonic phonons by finite displacements in r²SCAN", "program": "The DFT code for the forces and phonopy 4.13 for the interpolation, with our own scripts for the force constants and sums", "known_error": "In our tests of r²SCAN on insulators without moments, the highest optical frequency at Γ, without any longitudinal shift, was typically 1.3% from the measured one (91 crystals) and the entropy at 298 K 1.2% (62), with nine in ten within about 6 and 4%, but one soft polar mode was 30% too low."}, "notes": ["The force constants are from frozen waves at 10 distinct wavevectors, on a superlattice that is at least 14 Å across.", "The LO–TO splitting is from Born charges and ε∞ found by perturbation theory with r²SCAN.", "The optical frequencies at Γ are without the shift of the longitudinal modes.", "The sums over the modes are given whether or not the crystal survives to each temperature, and leave out anharmonicity and thermal expansion.", "An instability between the calculated wavevectors could be missed, as could a weak one to a uniform strain.", "The Debye temperature is that of a Debye spectrum with the same mean frequency, and can lie far from the usual one, which rests on the sound waves.", "The dispersion's lines are in the reciprocal axes of the conventional cell, and run from Γ up to the wave that doubles the primitive cell. At ζ = 0 the longitudinal modes have their shift for that direction.", "Wavevectors q are in the reciprocal axes of the conventional cell.", "The remaining notes are on the crystal's structure and ground state.", "A real form can lie above another if it is made at high pressure or temperature. DFT can also misrank two forms, as r²SCAN puts rutile above anatase, and hcp Co above bcc.", "In our tests on thirteen oxides of pentavalent V, the gap in r²SCAN was from 13% narrower than the measured one to 30% wider, and more often wider."], "values": {"has_imaginary_modes": false, "highest_frequency_cm-1": 917, "optical_frequencies_at_gamma_cm-1": [114, 114, 134, 167, 167, 171, 190, 214, 214, 224, 224, 258, 265, 325, 336, 336, 350, 363, 363, 376, 437, 449, 449, 493, 512, 732, 744, 744, 764, 764, 819, 826, 843], "highest_longitudinal_frequency_at_gamma_cm-1": 915, "frequencies_at_zone_boundary_cm-1": {"q = (0, 0, 1)": [74, 74, 90, 90, 134, 134, 170, 170, 170, 170, 178, 178, 231, 231, 273, 273, 297, 297, 370, 370, 402, 402, 416, 416, 449, 449, 486, 486, 732, 732, 776, 776, 830, 830, 853, 853], "q = (1/2, 0, 1/2)": [84, 95, 106, 118, 125, 151, 156, 164, 182, 192, 209, 224, 243, 250, 263, 279, 286, 327, 330, 350, 387, 402, 403, 410, 446, 465, 470, 484, 724, 731, 759, 771, 810, 834, 843, 911], "q = (1/2, 1/2, 0)": [93, 93, 103, 103, 125, 125, 175, 175, 212, 212, 225, 225, 234, 234, 259, 259, 314, 314, 339, 339, 382, 382, 428, 428, 433, 433, 479, 479, 742, 742, 765, 765, 834, 834, 852, 852]}, "dispersion_cm-1": {"(ζ, 0, 0)": {"ζ = 0": [0, 0, 0, 114, 114, 134, 167, 171, 190, 205, 214, 214, 224, 258, 258, 265, 325, 336, 336, 350, 363, 376, 392, 437, 449, 449, 493, 512, 732, 744, 764, 764, 819, 826, 843, 915], "ζ = 1/2": [86, 88, 112, 116, 120, 150, 163, 166, 177, 188, 218, 232, 233, 239, 263, 283, 287, 316, 339, 359, 374, 405, 408, 418, 441, 458, 472, 482, 719, 733, 760, 777, 808, 833, 845, 911], "ζ = 1": [74, 74, 90, 90, 134, 134, 170, 170, 170, 170, 178, 178, 231, 231, 273, 273, 297, 297, 370, 370, 402, 402, 416, 416, 449, 449, 486, 486, 732, 732, 776, 776, 830, 830, 853, 853]}, "(ζ, ζ, 0)": {"ζ = 0": [0, 0, 0, 114, 114, 134, 167, 171, 190, 205, 214, 214, 224, 258, 258, 265, 325, 336, 336, 350, 363, 376, 392, 437, 449, 449, 493, 512, 732, 744, 764, 764, 819, 826, 843, 915], "ζ = 1/4": [65, 71, 110, 116, 122, 128, 170, 178, 191, 193, 212, 227, 240, 258, 266, 275, 287, 323, 335, 348, 361, 383, 420, 428, 432, 458, 468, 498, 744, 752, 752, 779, 790, 839, 840, 905], "ζ = 1/2": [93, 93, 103, 103, 125, 125, 175, 175, 212, 212, 225, 225, 234, 234, 259, 259, 314, 314, 339, 339, 382, 382, 428, 428, 433, 433, 479, 479, 742, 742, 765, 765, 834, 834, 852, 852]}, "(0, 0, ζ)": {"ζ = 0": [0, 0, 0, 114, 114, 134, 167, 167, 190, 193, 214, 214, 224, 224, 258, 317, 325, 336, 336, 350, 363, 363, 376, 437, 449, 449, 507, 512, 744, 744, 764, 764, 819, 826, 843, 871], "ζ = 1/2": [44, 44, 83, 106, 106, 138, 168, 168, 179, 183, 194, 194, 232, 232, 258, 305, 309, 309, 336, 376, 385, 388, 388, 430, 449, 449, 498, 500, 737, 737, 771, 771, 821, 835, 839, 867], "ζ = 1": [74, 74, 90, 90, 134, 134, 170, 170, 170, 170, 178, 178, 231, 231, 273, 273, 297, 297, 370, 370, 402, 402, 416, 416, 449, 449, 486, 486, 732, 732, 776, 776, 830, 830, 853, 853]}}, "density_of_states": {"bin_width_cm-1": 50, "percent_of_modes": [0, 6, 10, 11, 10, 8, 7, 7, 9, 8, 0, 0, 0, 0, 5, 6, 8, 2, 1]}, "mean_frequency_cm-1": 388, "mean_frequency_by_element_cm-1": {"Lu": 124, "V": 405, "O": 449}, "debye_temperature_of_the_mean_frequency_K": 743, "widest_gap_cm-1": 204, "branch_groups": [{"branches": 28, "range_cm-1": [0, 512], "kinetic_energy_percent": {"O": 64, "Lu": 21, "V": 15}}, {"branches": 8, "range_cm-1": [716, 917], "kinetic_energy_percent": {"O": 76, "V": 24}}], "zero_point_energy_meV_per_atom": 72.1, "vibrational_free_energy_meV_per_atom": {"50 K": 72, "100 K": 70, "200 K": 62, "298 K": 46, "600 K": -39, "1000 K": -204}, "vibrational_entropy_J_per_K_mol_atoms": {"50 K": 1.2, "100 K": 4.7, "200 K": 12.4, "298 K": 19.0, "600 K": 33.6, "1000 K": 45.6}, "isochoric_heat_capacity_J_per_K_mol_atoms": {"50 K": 2.8, "100 K": 7.8, "200 K": 14.6, "298 K": 18.4, "600 K": 22.7, "1000 K": 24.1}, "isochoric_specific_heat_at_298_K_J_per_g_K": 0.38, "mean_on_site_force_constant_N_per_m": {"Lu": 195, "V": 711, "O": 239}, "rms_displacement_along_one_axis_at_298_K_Å": {"Lu": 0.065, "V": 0.062, "O": 0.081}, "rms_displacement_along_one_axis_at_0_K_Å": {"Lu": 0.03, "V": 0.036, "O": 0.056}, "rms_displacement_by_axis_at_298_K_Å": {"Lu": {"c": 0.063, "perpendicular to c": 0.066}, "V": {"c": 0.069, "perpendicular to c": 0.058}, "O": {"c": 0.081, "perpendicular to c": 0.081}}}, "measured": ["Measured: highest zone-centre phonon 830 cm⁻¹ (Raman)."], "structure": {"origin_choice": 2, "cell": {"a": 4.97, "c": 10.991}, "sites": [["Lu", "4a", 0, 0.25, 0.125], ["V", "4b", 0, 0.25, 0.625], ["O", "16f", 0.1502, 0.006, 0.2938]], "relaxed_in": "r²SCAN", "starting_structure": "a calculated one from the Materials Project"}, "ground_state": {"method": "r²SCAN", "program": "dft", "energy_above_hull_meV_per_atom": 21, "magnetic_order": "none"}, "notes_on_the_results": {"notes": ["The zone's boundary is listed only where a wave doubles the cell. The softest mode there has 75% of its kinetic energy on Lu, 13% on V and 12% on O, and moves the atoms mostly perpendicular to c. Lu moves furthest.", "The remaining notes are on the crystal's structure and ground state.", "The crystal's relaxation began in space group C2/c with 12 atoms in the primitive cell, and ended within 0.03 Å of the higher symmetry of space group I4_1/a.", "The crystal lies 21 meV per atom above another structure of this formula, a measured one (COD 9013518) in space group I4_1/amd."]}, "run_times": {"this_property": ["r²SCAN single point, 13 runs (12 atoms, 128 k-points): 9 to 29 s each on 4 vCPUs (AMD EPYC), summing to 5.1 min.", "r²SCAN single point, 5 runs (24 atoms, 64 k-points): 14 to 19 s each on 16 vCPUs (AMD EPYC), summing to 83 s.", "r²SCAN single point, 82 runs: from 9 s (24 atoms, 64 k-points) to 55 s (48 atoms, 32 k-points) on 16 vCPUs, summing to 33 min.", "r²SCAN DFPT permittivity and Born charges with their ground state (12 atoms, 128 k-points, further k-points of its own for the field's response): 8 s on 16 vCPUs (AMD EPYC).", "phonopy, phonon spectrum and thermal properties from given force constants (12 atoms): 6 s on 4 vCPUs (AMD EPYC).", "phonopy, phonon density of states from given force constants (12 atoms): 3 s on 4 vCPUs (AMD EPYC).", "phonopy, phonon dispersion from given force constants (12 atoms): 2 s on 4 vCPUs (AMD EPYC).", "Together these used 9.6 vCPU-hours."]}}